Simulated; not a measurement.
{"property": "adsorption energy", "adsorbate": "SiH2(NEt2)2", "adsorbate_name": "bis(diethylamino)silane", "adsorbate_formula": "C8H22N2Si", "surface": "bare wurtzite ZnO(10-10)", "series": ["Adsorption of the disubstituted silanes, SiH2X2, on bare wurtzite ZnO(10-10), changing the group X", "Adsorption of SiH2(NEt2)2 on the bare nonpolar faces of hexagonal semiconductors, changing the compound", "Adsorption of SiH2(NEt2)2 on bare oxides, changing the oxide"], "definition": "The energy of the slab with one adsorbate, less those of the relaxed clean slab and the free adsorbate, so that a negative one means binding. It has no zero-point, thermal or spin–orbit term.", "method": "Plane-wave PAW DFT, with a dipole correction and Gaussian smearing of 0.01 eV, extrapolated to none. r²SCAN+rVV10 relaxed the slabs at a cutoff of 570 eV with the Γ point. rev-vdW-DF2, RPBE-D3, HSE06-D3 and ωB97M-V are self-consistent single points on those structures, at 510 eV (570 for ωB97M-V). D3 is the dftd3 library's, with zero damping for RPBE and Becke–Johnson damping for HSE06. The free adsorbate is in a box, at Γ, relaxed from a conformer that the learned potential OrbMol chose. The DFT code's cutoffs are the middle of a smooth edge, and its single points have its search for lower electronic states. The slab's runs have no spin, and that with the adsorbate was tested for a magnetic state.", "slab": "The slab was cut from the bulk crystal, with 4 bilayers, of which the lowest 2 are held. Its back is bare and relaxed. Its pattern was then repeated in a wider cell. Its cell has 88 Zn and 88 O, and one adsorbate on one side, which is 0.54 per nm².", "search": "The learned potential PET-MAD with D3 and another learned potential proposed poses from 240 starts and 48 further moves. DFT took a few steps in 7 trials, and went on to relax 3. The search was for the whole molecule, and didn't look for its reactions, whose products may lie much lower. Starts were put in contact, so a barrier may lie between the gas and a structure here.", "known_errors": "Against 25 measured energies of small molecules on bare MgO, TiO₂ and ZnO, r²SCAN+rVV10 passed our check. It missed them by 0.12 eV on average (20% of their mean), always binding too strongly, and changes between like cases by 0.08 eV (23%). The other methods' errors in the energies were 9% in rev-vdW-DF2, 17% in RPBE-D3, 24% in HSE06-D3 and 19% in ωB97M-V. None of those adsorbates had Si, so this case counts as unchecked. In 76 adsorptions of molecules on silicon and, less often, its oxide and nitride, mostly weak ones, the mean differences from our values corrected to CCSD(T) were 8% (0.05 eV) for r²SCAN+rVV10, 10% for rev-vdW-DF2, 12% for ωB97M-V, 15% for RPBE-D3 and 17% for HSE06-D3. In 70 random cases, two searches that were at least as thorough as this one differed by over 0.05 eV in five (by up to 1.2 eV, or about 50%), and in a sixth only one of them found a minimum with the molecule whole. So a lower structure is missed in a few per cent or more. In 25 cases, 1.3 to 2 times the area moved the energy by 0.02 eV on average (1%), and 0.19 at most. In 27 cases on nine crystalline faces, a slab half as thick again moved it by 0.01 eV on average (1%) and 0.08 at most, but on rutile TiO₂(110) the thickness moved it by up to 0.3 eV (12%).", "doubts": ["Some of these results are doubtful; see the notes after them."], "adsorption_energy_eV": {"r²SCAN+rVV10": -3.05, "rev-vdW-DF2": -2.51, "RPBE-D3": -3.05, "HSE06-D3": -3.04, "ωB97M-V": -3.12}, "agreement": "The 5 functionals agree on the sign. They span 0.61 eV, or 20% of r²SCAN+rVV10's value.", "in_r²SCAN+rVV10": {"geometry": {"about": "A bond here is a distance within 0.4 Å of the sum of two covalent radii, or 0.3 Å with H.", "binding": "Its Si is bonded to 1 O of the surface; 2 of its N are each bonded to 1 Zn of the surface.", "bonds_to_the_surface": {"adsorbate Si (which had bonds to 2 H and 2 N) to surface O (which had bonds to 3 Zn)": {"ang": [1.69], "bond_index_ICOBI": [0.75]}, "adsorbate N (which had bonds to 2 C and 1 Si) to surface Zn (which had bonds to 3 O)": {"ang": [1.96, 2.04], "bond_index_ICOBI": [0.35, 0.28]}}, "height_of_its_lowest_Si_over_the_outermost_O_ang": 1.82, "its_most_changed_bonds_free_and_adsorbed_ang": {"Si–N": [[1.711, 2.063], [1.713, 1.968]], "C–N": [[1.455, 1.498], [1.457, 1.486], [1.455, 1.481], [1.458, 1.476]], "Si–H": [[1.489, 1.478], [1.491, 1.482]]}, "largest_move_in_the_slab_but_for_H_ang": {"Zn": 0.56}, "shortest_distance_to_its_periodic_images_ang": 5.47}, "parts_of_the_energy_eV": {"straining_the_slab": 1.43, "straining_the_adsorbate": 4.48, "between_its_periodic_images_without_the_slab": 0.0, "joining_the_two_in_those_shapes": -8.96}, "rVV10's_term_within_the_whole_eV": -0.87, "bader_charges_e": {"net_on_the_adsorbate's_atoms": 0.35, "at_its_closest_bonds_before_and_after": {"adsorbate Si (which had bonds to 2 H and 2 N)": [3.02, 3.01], "surface O (which had bonds to 3 Zn)": [-1.24, -1.5], "adsorbate N (which had bonds to 2 C and 1 Si)": [-1.55, -1.29], "surface Zn (which had bonds to 3 O)": [1.24, 1.26]}}, "dipole_of_the_free_adsorbate_debye": 1.08, "shift_of_the_vacuum_level_on_adsorption_eV": -0.66, "other_relaxed_structures": [{"binding": "Its Si is bonded to 1 O of the surface; 2 of its N are each bonded to 1 Zn of the surface.", "closest_bonds": ["adsorbate Si (which had bonds to 2 H and 2 N) to surface O (which had bonds to 3 Zn), 1.70 Å", "adsorbate N (which had bonds to 2 C and 1 Si) to surface Zn (which had bonds to 3 O), 1.96 Å"], "energy_from_the_same_zero_eV": -2.98}, {"binding": "It is split into C8H21N2Si (bonded to the surface's O and Zn) and H (bonded to the surface's Zn). Within the adsorbate 1 Si–H bond opened.", "energy_from_the_same_zero_eV": -2.56}], "structure": {"about": "In Å, from the slab's nearest atom, with z along the outward normal.", "cell_ang": [[14.2, 0.0, 0.0], [-4.99, 12.984, 0.0], [0.0, 0.0, 33.0]], "adsorbate": ["Si -0.21 -0.07 1.68", "H -0.98 1.05 2.28", "H 0.52 -1.09 2.47", "C 0.47 3.41 2.23", "C 1.22 2.23 2.84", "N 1.46 1.12 1.90", "C 2.57 0.27 2.41", "C 3.95 0.90 2.41", "H 1.07 3.91 1.47", "H -0.49 3.08 1.82", "H 0.25 4.15 3.00", "H 2.17 2.60 3.22", "H 0.66 1.84 3.70", "H 2.31 -0.05 3.43", "H 2.57 -0.65 1.82", "H 4.03 1.76 3.07", "H 4.26 1.22 1.42", "H 4.69 0.16 2.75", "C -3.24 0.03 3.44", "C -3.04 -0.41 2.00", "N -1.81 -1.21 1.70", "C -1.69 -2.29 2.72", "C -0.85 -3.47 2.25", "H -2.39 0.59 3.83", "H -3.43 -0.82 4.10", "H -4.12 0.68 3.49", "H -3.92 -0.99 1.69", "H -2.98 0.50 1.37", "H -1.27 -1.89 3.65", "H -2.69 -2.66 2.95", "H -1.41 -4.07 1.52", "H 0.10 -3.14 1.82", "H -0.61 -4.13 3.09"], "nearest_atoms_of_the_slab": ["O 0.00 0.00 0.00", "Zn 1.62 1.49 -0.02", "Zn -2.26 -2.11 -0.07", "Zn -0.76 3.65 -0.46", "Zn -0.21 -4.59 -0.50", "O 6.07 1.23 -0.19", "O -1.52 -5.86 -0.17", "Zn -4.57 0.07 -0.51", "O 2.27 -2.28 -0.12", "Zn 4.52 1.99 -1.02", "Zn 3.61 -1.05 -0.49", "O -2.09 2.39 -0.14", "O 1.68 5.94 -0.15", "O -5.92 -1.14 -0.16", "O 0.91 2.95 -1.09", "O -2.88 -0.54 -1.16", "Zn 2.32 4.35 -1.00", "O 3.04 0.67 -1.08", "O 3.86 3.57 -0.16", "O -3.64 -3.42 -0.15", "Zn -1.51 0.83 -1.07", "O -0.72 -2.86 -1.11", "Zn -3.06 -5.03 -0.96", "Zn 0.74 -1.58 -1.02", "Zn -5.19 -2.73 -0.96", "O -5.09 1.82 -1.11", "Zn -3.65 3.16 -0.96", "O -1.30 5.37 -1.09"]}}, "orbital_levels_from_the_vacuum_eV": {"about": "A thin slab's edges differ from a thick crystal's, and may be those of either face. An empty level within 1.2 eV of the vacuum is left out.", "r²SCAN+rVV10": {"clean_slab_over_the_whole_zone": {"highest_filled": -5.9, "lowest_empty": -4.64}, "free_adsorbate": {"highest_filled": -4.99}, "with_the_adsorbate_on_the_mesh": {"highest_filled": -5.26, "lowest_empty": -3.95, "shares_of_those_on_the_adsorbate": [0.0, 0.02]}}, "HSE06": {"clean_slab_over_the_whole_zone": {"highest_filled": -6.7, "lowest_empty": -4.16}, "free_adsorbate": {"highest_filled": -5.65}, "with_the_adsorbate_on_the_mesh": {"highest_filled": -6.09, "lowest_empty": -3.54, "shares_of_those_on_the_adsorbate": [0.73, 0.01]}}}, "notes_on_the_results": {"doubts": ["It counts as whole, but has 1 Si–N bond stretched by over 18%, and so has gone part of the way to a reaction."]}, "runs_below": "They are those on the slab with its adsorbate, and any that ran out of memory. The references' had like inputs, and are left out with their warnings. The first steps were stopped after six on purpose, which the DFT code can call a failure.", "run_times": ["relaxations with a learned potential, and not DFT (209 atoms): 77 s on one shared H100.", "search for poses with the learned potential PET-MAD-S 1.6.0 and D3 (209 atoms): 2,663 s on 16 vCPUs (AMD EPYC).", "r²SCAN+rVV10 first steps from several poses in the DFT code, 2 runs (209 atoms): 532 to 936 s each on 8 vCPUs (AMD EPYC).", "r²SCAN+rVV10 relaxation, 2 runs (209 atoms): 599 to 1,697 s each on 8 vCPUs (AMD EPYC, Intel Xeon).", "r²SCAN+rVV10 single point, 3 runs (209 atoms): 155 to 361 s each on 16 vCPUs (AMD EPYC).", "rev-vdW-DF2 and RPBE single points (209 atoms): 126 s on 8 vCPUs (Intel Xeon).", "HSE06 single point (209 atoms): 1,721 s on 16 vCPUs (Intel Xeon).", "ωB97M-V single point (209 atoms): 2,041 s on 16 vCPUs (AMD EPYC)."]}